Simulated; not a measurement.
{"reaction": "ZnHI → ZnI + H", "what": "Loss of H from hydridoiodozinc as a radical, in the gas", "about": "Each species is calculated as one uncharged molecule in vacuum, in its lowest form found, whatever its form in a real solid, liquid or vapour. Molecules are chosen to fill series, and some have never been made.", "series": ["Loss of X from ZnIX as a radical, in the gas", "Loss of H from ZnHZ as a radical, in the gas"], "method": {"program": "The DFT code, in Gaussian basis sets, with all electrons and scalar relativity (X2C).", "structures": "Shapes, conformers and spins were searched with the learned potential OrbMol-v2. The lowest few of each spin were then relaxed in PBE0-D3(BJ), which also gave the harmonic vibrations. That used x2c-TZVPPall on C and H, and the energies' basis on other atoms.", "energies": "Single points on those structures, each with a search for lower electronic states, in x2c-TZVPPall (quadruple zeta from K on) with added diffuse functions, and with no counterpoise correction. Open shells are unrestricted, and so is a singlet where that lowers it. Each species has the spin that is lowest in ωB97M-V, which is the main method. ωB97M(2) is a double hybrid.", "CCSD(T)": "On restricted Hartree–Fock orbitals, in x2c-TZVPPall, plus MP2's change on going to x2c-QZVPPall with added diffuse functions. Hf to Hg instead have cc-pwCVTZ-PP and cc-pwCVQZ-PP, with core potentials. The valence is correlated, with any shells just under it, and the rest is frozen. It isn't extrapolated to a complete basis.", "thermal_terms": "An ideal gas at 1 bar, of rigid rotors with PBE0-D3(BJ)'s unscaled harmonic vibrations. The entropy of modes under about 100 cm⁻¹ is damped by Grimme's formula. Only one conformer counts, so entropies and free energies of floppy molecules are rough. All the methods share these terms, and the spin–orbit shift.", "charges_and_bond_orders": "Intrinsic charges and spin populations come from the DFT code's own form of intrinsic atomic orbitals, and bond orders are Wiberg–Mayer indices in similar orbitals.", "spin_orbit_coupling": "Its shift is that of self-consistent two-component PBE0, in a triple-zeta basis with spin–orbit core potentials on heavy atoms. A light degenerate radical has its first-order lowering instead, and a free F, Cl or Br atom has its hydride's shift plus that lowering (an atom's from the DFT code's built-in PBE atom)."}, "check_against_measurements": "On 36 measured main-group bond enthalpies (nearly all to H, halogens or alkyls, and none of them to Ga or In), ωB97M-V is off by a mean of 10 kJ/mol (3.1%), and passes the marks that were set beforehand. Its changes between like molecules are 18% off, and 40 of the 40 clear ones have the right sign. The other methods' mean errors are PBE0-D3(BJ) 4.7% on 39, r²SCAN-D4 5.4% on 39, ωB97M(2) 3.3%, CCSD(T) 3.3% on 38. Cases that the two ωB97M functionals were probably fitted to don't count for those.", "check_of_the_search": "Of 139 random reactions that were searched again, with 2.5 times the effort and other random starts, 0 of 263 species and 2 of 32 saddles came out over 4 kJ/mol lower. The largest fall in a barrier was 41 kJ/mol (13%). The reaction enthalpies moved by a mean of 0.1 kJ/mol (0.04%). That leaves out 1 whose repeat hadn't ended.", "products_less_reactants": {"enthalpy_at_298_K_kJ_per_mol": {"ωB97M-V": 323.4, "PBE0-D3(BJ)": 304.9, "r²SCAN-D4": 314.6, "ωB97M(2)": 323.2, "CCSD(T)": 328.5}, "agreement": "The 5 values agree on its sign. They span 24 kJ/mol, or 7% of ωB97M-V's.", "its_parts_kJ_per_mol": {"ωB97M-V electronic energy": 337.1, "spin–orbit shift": -1.3, "PBE0-D3(BJ) zero-point energy": -17.3, "heating to 298 K": 4.9}, "PBE0-D3(BJ)_entropy_at_298_K_J_per_mol_K": 115, "ωB97M-V_Gibbs_energy_at_1_bar_kJ_per_mol": {"298 K": 289, "500 K": 266, "700 K": 242}, "D3(BJ)_dispersion's_part_of_PBE0's_value_kJ_per_mol": 0.6}, "the_broken_bond_in_PBE0-D3(BJ)": {"ligand": "H", "distances_Å": {"Zn–H": 1.514}, "bond_order": 0.61, "relaxed_force_constant_N_per_m": 232, "ligand's_intrinsic_charge_e": -0.45, "ligand's_Bader_charge_e": -0.3, "electronic_energy_to_part_the_unrelaxed_fragments_kJ_per_mol": 321, "their_relaxation_afterwards_kJ_per_mol": {"the rest": -3, "the ligand": 0}}, "ceilings_on_the_rate": {"method": "A rough ceiling, as no path was searched: the equilibrium constant, times the rate at which the two products would rejoin if every collision of hard spheres 5 Å across did so, and at most kT/h. A barrier to rejoining, a change of spin or the need to line up makes the real rate lower, perhaps by powers of ten. It's the forward rate alone, in the high-pressure limit, so a small molecule at a reactor's pressure can be far slower, and a surface far faster. The rates aren't checked against measurements, and an error of 10 kJ/mol changes one 8-fold at 300 °C. The methods share their entropies, whose error can be tenfold too, and isn't in the spread.", "200 °C": {"log10_of_the_rate_per_s": {"ωB97M-V": -19.1, "PBE0-D3(BJ)": -17.1, "r²SCAN-D4": -18.1, "ωB97M(2)": -19.1, "CCSD(T)": -19.7}, "spread_across_methods_in_powers_of_ten": 2.6, "in_ωB97M-V": {"set_by": "the products' parting", "ΔH_kJ_per_mol": 325, "log10_of_the_prefactor_of_exp(−ΔH/RT)_per_s": 16.7}}, "300 °C": {"log10_of_the_rate_per_s": {"ωB97M-V": -12.9, "PBE0-D3(BJ)": -11.2, "r²SCAN-D4": -12.1, "ωB97M(2)": -12.9, "CCSD(T)": -13.3}, "spread_across_methods_in_powers_of_ten": 2.1, "in_ωB97M-V": {"set_by": "the products' parting", "ΔH_kJ_per_mol": 325, "log10_of_the_prefactor_of_exp(−ΔH/RT)_per_s": 16.8}}, "400 °C": {"log10_of_the_rate_per_s": {"ωB97M-V": -8.5, "PBE0-D3(BJ)": -7.1, "r²SCAN-D4": -7.8, "ωB97M(2)": -8.5, "CCSD(T)": -8.9}, "spread_across_methods_in_powers_of_ten": 1.8, "in_ωB97M-V": {"set_by": "the products' parting", "ΔH_kJ_per_mol": 326, "log10_of_the_prefactor_of_exp(−ΔH/RT)_per_s": 16.8}}}, "species": [{"species": "ZnHI", "name": "hydridoiodozinc", "formula": "HIZn", "spin": "singlet", "starts_relaxed": {"by the learned potential": 8, "by DFT, until clearly higher": 3}, "in_PBE0-D3(BJ)": {"bonds_to_the_centre": [{"ligand": "H", "count": 1, "distances_Å": {"Zn–H": 1.514}, "bond_order": 0.61, "relaxed_force_constant_N_per_m": 232, "ligand's_intrinsic_charge_e": -0.45}, {"ligand": "I", "count": 1, "distances_Å": {"Zn–I": 2.408}, "bond_order": 0.49, "relaxed_force_constant_N_per_m": 177, "ligand's_intrinsic_charge_e": -0.64}], "angles_degrees": {"H–Zn–I": [180]}, "centre's_charge_e": {"intrinsic": 1.09, "Bader": 0.76}, "dipole_moment_D": 1.24, "highest_filled_level_eV": -7.73, "orbital_gap_eV": 6.91, "zero_point_energy_kJ_per_mol": 18.6, "entropy_at_298_K_J_per_mol_K": 264, "strongest_harmonic_infrared_bands_[cm⁻¹,km/mol]": [[262, 14], [424, 104], [1992, 115]], "atoms_Å": "Zn 0.000 0.000 0.000; H 1.416 -0.129 0.520; I -2.253 0.205 -0.826"}}, {"species": "ZnI", "name": "zinc monoiodide", "formula": "IZn", "spin": "doublet", "⟨S²⟩_in_ωB97M-V": 0.756, "starts_relaxed": {"by the learned potential": 8, "by DFT, until clearly higher": 1}, "in_PBE0-D3(BJ)": {"bonds_to_the_centre": [{"ligand": "I", "count": 1, "distances_Å": {"Zn–I": 2.491}, "bond_order": 0.6, "relaxed_force_constant_N_per_m": 120, "ligand's_intrinsic_charge_e": -0.66}], "centre's_charge_e": {"intrinsic": 0.66, "Bader": 0.42}, "centre's_intrinsic_spin_population": 0.66, "dipole_moment_D": 2.27, "highest_filled_level_eV": -6.36, "orbital_gap_eV": 2.77, "zero_point_energy_kJ_per_mol": 1.3, "entropy_at_298_K_J_per_mol_K": 264, "strongest_harmonic_infrared_bands_[cm⁻¹,km/mol]": [[217, 15]], "atoms_Å": "Zn 0.000 0.000 0.000; I 0.054 0.879 2.330"}}, {"species": "H", "name": "hydrogen atom", "formula": "H", "smiles": "[H]", "spin": "doublet", "⟨S²⟩_in_ωB97M-V": 0.75}], "run_times": ["search over shapes, conformers and spins, with the learned potential OrbMol-v2, 2 runs (2 to 3 atoms): 10 to 12 s each on 4 vCPUs (AMD EPYC, Intel Xeon).", "PBE0-D3(BJ) relaxations and vibrations, in the DFT code, 3 runs (1 to 3 atoms): 4 to 99 s each on 4 vCPUs (AMD EPYC, Intel Xeon).", "single points in four functionals, with PBE0's charges and bond orders, in the DFT code, 3 runs (1 to 3 atoms): 7 to 59 s each on 4 vCPUs (AMD EPYC, Intel Xeon).", "PBE0 single points without and with spin–orbit coupling, in the DFT code, 3 runs (1 to 3 atoms): 3 to 18 s each on 4 vCPUs (AMD EPYC).", "CCSD(T) in a triple-zeta basis, and MP2 in a quadruple-zeta one, in the DFT code (3 atoms): 13 s on 8 vCPUs (AMD EPYC).", "CCSD(T) in a triple-zeta basis, and MP2 in a quadruple-zeta one, in the DFT code, 2 runs (1 to 2 atoms): 2 to 27 s each on 4 vCPUs (AMD EPYC).", "PBE0-D3(BJ) single points of the two unrelaxed fragments, in the DFT code (2 atoms): 9 s on 4 vCPUs (AMD EPYC)."]}